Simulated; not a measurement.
{"material": "amorphous SiO₂/largely crystalline HfO₂ with an oxide layer of 75% Sm and 25% Zr", "family": "dipole layers between amorphous silica and largely crystalline hafnia", "design": {"dopant": "Zr", "codopant": "Sm", "share": 75}, "added_cations_1e14_per_cm2": {"Sm": 5.44, "Zr": 1.81}, "method": "Learned potentials made this structure. NEP89 quenched the two films, and PET-MAD relaxed them, and then, with every mass set to 25 u, melted the middle of the stack at 5000 K, held it at 3200 K for 4.5 ps, cooled it to 1400 K in 9 ps and then to 100 K, and relaxed it. r²SCAN in our DFT code at 500 eV (PAW, Γ point, dipole correction) then relaxed it for up to 12 steps, towards 0.12 eV/Å. Atoms tagged 0 stayed where the potentials put them, and those tagged 2 moved as one body. The undoped stacks' and crystalline oxides' values were calculated beforehand in our DFT code, with the same PAW files. A threshold shift is the vacuum step of a blank, which is the same stack with a layer of HfO₂, less this stack's. The learned potential is poor for open 4f shells, so it melted Y in place of Sm, and only the DFT relaxation tells the two apart. There Sm is trivalent, with its 4f electrons held in the core, so their levels are left out of the gap.", "check_against_measurements": "This method missed its check: for six elements, differences between mean shifts were 0.32 V off, where 0.25 was allowed and predicting no change gives 0.44. That supports a large change's direction, and not its size. The other quantities are unchecked. No measured shift was compared for Sm. No measured shift was compared for Zr.", "limits": "There is no silicon channel, gate metal or fixed charge, and the layer was put at the interface by hand. The potentials have no explicit long-range electrostatics. PET-MAD's energies favour large dipoles more than r²SCAN's do, so it probably exaggerates differences between layers. The slab's free faces can set its gap. The melt's height is fixed by an assumed volume for each oxide, which the added thickness mostly repeats.", "note": "This is one small glass. Its step scatters from glass to glass by 0.6 to 1.2 V, depending on the layer, so only the mean of many is a prediction. A state's shares are as our DFT code divides it among the atoms, and another division would give other shares.", "caution": "Some of these results are doubtful; see the notes after them.", "zero_of_the_shifts": "The blank only adds HfO₂ to HfO₂, which should shift nothing, yet its vacuum step lies 0.26 ± 0.05 V from that of the stack with no layer, for an unknown cause. So the zero of these shifts is unsure by about that much, and those from the blank were mostly more negative than the measured ones.", "threshold_shift_of_all_cells_V": {"mean": -0.406, "standard_error": 0.067, "cells": 128, "mean_from_the_stack_with_no_layer": -0.142}, "r2SCAN": {"vacuum_step_hafnia_less_silica_eV": -1.577, "slab_gap_eV": 4.138, "highest_filled_state_shares": {"Si": 0.0, "O": 0.95, "Hf": 0.0, "Sm": 0.03, "Zr": 0.01}, "lowest_empty_state_shares": {"Si": 0.0, "O": 0.49, "Hf": 0.47, "Sm": 0.03, "Zr": 0.01}, "threshold_shift_V": 0.033, "largest_force_left_eV_per_angstrom": 0.072, "dopants": {"Sm": {"effective_coordination_number": 5.5, "oxygen_bond_angstrom": 2.33, "share_of_its_oxygens_on_Si": 0.27, "share_of_its_oxygens_on_Hf": 0.69}, "Zr": {"effective_coordination_number": 4.42, "oxygen_bond_angstrom": 2.023, "share_of_its_oxygens_on_Si": 0.3, "share_of_its_oxygens_on_Hf": 0.6}}, "Si_O_Si_bridges": 43, "oxygens_on_one_Si": 10, "O_O_bonds": 0}, "structure_from_the_learned_potentials": {"cell_angstrom": [10.5, 10.5, 29.0], "elements": "Si O Si Si Si O O O O Si O O Si O O O O O Si O O Si O O Si Si O Si O Si O O O O Si O O Si O Si O O O Si Si O Si Si Si O Si O O O Si O O O O O O O O Si O O O O O Si O O Hf O Hf O O O O O O Hf O O O Hf Hf O Hf O O Hf Hf Hf O O Hf O Hf O O Hf Hf Hf O Hf O O O Hf O O Hf Hf Hf O O O O O O Hf O O Hf O O O O O O O O O O Hf O O Hf Hf O O O O Sm O Sm O O Sm Sm Sm O O O O O Zr Sm O O O Zr O O", "tags": "000010011100010000011100110110011101101110000110110000111001101111001000221212122212212122222111211121122122221122122121122111222221111112111111111111111111111111111", "positions_angstrom": [[8.664, 9.329, 6.254], [10.185, 8.838, 6.193], [7.684, 6.596, 6.107], [7.259, 2.282, 8.533], [5.862, 0.338, 16.118], [2.057, 10.131, 6.175], [5.978, 1.662, 7.739], [3.184, 6.042, 12.118], [5.084, 7.8, 11.88], [2.83, 2.368, 9.118], [9.453, 3.037, 5.26], [3.985, 9.291, 7.65], [4.941, 5.082, 6.28], [2.098, 9.533, 10.507], [10.035, 4.465, 7.509], [1.264, 8.725, 8.239], [8.048, 9.364, 7.774], [1.68, 3.224, 8.306], [7.469, 8.053, 8.574], [0.06, 3.686, 17.676], [3.656, 7.374, 9.714], [2.572, 0.274, 11.405], [6.226, 5.941, 5.764], [8.746, 0.332, 5.644], [5.254, 4.437, 9.24], [4.237, 6.626, 11.093], [8.416, 2.32, 7.418], [8.234, 2.431, 11.391], [4.108, 3.301, 9.394], [5.539, 1.998, 6.193], [4.389, 0.881, 5.923], [0.703, 2.108, 14.287], [9.986, 9.827, 10.208], [7.904, 1.717, 9.944], [3.386, 0.126, 6.964], [2.606, 1.639, 10.561], [0.542, 4.907, 9.957], [2.026, 5.938, 6.128], [8.994, 8.427, 12.513], [5.194, 9.426, 11.695], [6.709, 3.744, 9.044], [6.88, 1.986, 5.271], [7.811, 8.13, 5.506], [4.512, 8.522, 8.951], [0.859, 4.606, 8.423], [6.894, 2.637, 12.241], [0.373, 1.823, 12.73], [1.22, 8.806, 6.617], [0.047, 4.417, 11.408], [5.229, 5.437, 10.511], [9.922, 4.499, 5.88], [8.8, 5.603, 5.485], [1.813, 5.718, 7.728], [5.887, 7.891, 8.433], [9.292, 8.485, 10.929], [8.994, 3.876, 11.259], [3.856, 10.276, 12.26], [4.932, 5.23, 7.884], [3.539, 5.602, 5.662], [0.133, 7.593, 10.48], [0.844, 3.056, 11.826], [0.9, 5.006, 5.364], [5.003, 9.648, 10.071], [0.817, 8.912, 9.767], [7.961, 8.047, 10.108], [4.301, 0.098, 15.748], [4.967, 3.49, 5.969], [1.839, 7.519, 5.874], [1.462, 0.577, 12.6], [8.409, 1.913, 5.846], [7.998, 6.759, 7.722], [3.024, 1.074, 8.208], [6.085, 5.337, 22.214], [7.197, 3.587, 21.924], [4.92, 0.269, 19.543], [9.918, 0.084, 21.726], [9.516, 4.781, 15.131], [7.528, 1.838, 23.738], [0.298, 5.401, 19.984], [4.719, 1.834, 23.69], [9.917, 3.58, 21.722], [3.421, 0.084, 23.313], [7.173, 6.047, 16.631], [1.949, 0.083, 21.921], [7.199, 0.089, 21.924], [0.152, 8.787, 16.158], [0.834, 1.834, 22.203], [8.155, 2.833, 16.689], [0.835, 8.834, 22.205], [2.277, 8.835, 23.735], [2.276, 1.837, 23.729], [8.673, 3.584, 23.311], [0.835, 5.333, 22.204], [9.979, 3.493, 19.595], [9.905, 6.405, 17.682], [3.838, 2.22, 13.804], [6.086, 8.838, 22.212], [5.706, 8.968, 20.115], [9.602, 7.176, 19.524], [0.307, 8.747, 20.084], [4.669, 0.087, 21.73], [7.485, 7.97, 17.134], [2.586, 1.059, 14.773], [8.672, 0.086, 23.312], [7.53, 5.335, 23.74], [2.206, 1.616, 18.441], [9.971, 1.835, 23.682], [4.72, 5.336, 23.688], [1.947, 7.084, 21.922], [6.083, 1.837, 22.213], [3.862, 5.887, 18.753], [5.664, 4.46, 14.691], [3.422, 7.083, 23.314], [3.419, 3.584, 23.313], [9.969, 0.007, 19.405], [9.916, 7.083, 21.722], [4.719, 8.834, 23.685], [9.71, 10.453, 15.36], [2.276, 5.334, 23.734], [0.731, 1.758, 20.012], [6.134, 1.871, 20.086], [8.675, 7.084, 23.313], [7.529, 8.84, 23.739], [2.17, 1.954, 16.454], [4.311, 3.885, 19.574], [5.375, 7.823, 17.612], [4.668, 7.085, 21.729], [9.971, 5.332, 23.679], [4.668, 3.584, 21.73], [1.948, 3.586, 21.917], [9.971, 8.83, 23.681], [8.734, 8.014, 15.466], [6.702, 9.465, 15.915], [8.778, 1.63, 19.22], [5.42, 3.653, 17.934], [5.448, 7.034, 19.514], [9.167, 8.998, 18.076], [7.197, 7.088, 21.929], [8.768, 4.828, 16.88], [7.1, 2.564, 18.395], [7.593, 7.229, 19.15], [2.465, 3.664, 18.758], [5.88, 5.213, 20.182], [3.67, 1.845, 19.817], [2.349, 6.16, 14.089], [0.541, 0.432, 17.817], [10.178, 1.934, 16.198], [6.045, 0.77, 17.704], [0.274, 5.504, 12.558], [9.413, 6.527, 13.88], [1.68, 5.505, 17.774], [8.007, 9.865, 14.021], [2.728, 5.081, 15.964], [9.294, 1.478, 12.356], [6.548, 1.312, 15.018], [1.727, 7.892, 17.34], [0.663, 7.408, 14.744], [3.377, 8.754, 16.61], [4.878, 5.531, 16.386], [1.921, 9.717, 15.46], [8.232, 4.206, 18.983], [3.381, 10.293, 18.336], [5.708, 2.773, 13.84], [3.89, 7.365, 15.312], [6.455, 9.966, 12.502]]}, "structure_after_r2SCAN": {"cell_angstrom": [10.5, 10.5, 29.0], "elements": "Si O Si Si Si O O O O Si O O Si O O O O O Si O O Si O O Si Si O Si O Si O O O O Si O O Si O Si O O O Si Si O Si Si Si O Si O O O Si O O O O O O O O Si O O O O O Si O O Hf O Hf O O O O O O Hf O O O Hf Hf O Hf O O Hf Hf Hf O O Hf O Hf O O Hf Hf Hf O Hf O O O Hf O O Hf Hf Hf O O O O O O Hf O O Hf O O O O O O O O O O Hf O O Hf Hf O O O O Sm O Sm O O Sm Sm Sm O O O O O Zr Sm O O O Zr O O", "tags": "000010011100010000011100110110011101101110000110110000111001101111001000221212122212212122222111211121122122221122122121122111222221111112111111111111111111111111111", "positions_angstrom": [[8.664, 9.329, 6.254], [10.185, 8.838, 6.193], [7.684, 6.596, 6.107], [7.259, 2.282, 8.533], [5.473, 0.449, 16.009], [2.057, 10.131, 6.175], [5.978, 1.662, 7.739], [3.039, 5.988, 11.945], [4.947, 7.806, 11.877], [2.832, 2.371, 9.117], [9.453, 3.037, 5.26], [3.985, 9.291, 7.65], [4.941, 5.082, 6.28], [2.028, 9.565, 10.472], [10.035, 4.465, 7.509], [1.264, 8.725, 8.239], [8.048, 9.364, 7.774], [1.68, 3.224, 8.306], [7.469, 8.053, 8.574], [-0.438, 3.843, 17.627], [3.633, 7.363, 9.656], [2.439, 0.303, 11.391], [6.226, 5.941, 5.764], [8.746, 0.332, 5.644], [5.256, 4.44, 9.237], [4.167, 6.609, 11.035], [8.416, 2.32, 7.418], [8.056, 2.473, 11.34], [4.117, 3.294, 9.4], [5.539, 1.998, 6.193], [4.389, 0.881, 5.923], [0.492, 2.246, 14.112], [9.925, 9.866, 10.128], [7.837, 1.672, 9.93], [3.386, 0.126, 6.964], [2.577, 1.671, 10.568], [0.447, 4.973, 9.918], [2.026, 5.938, 6.128], [8.882, 8.542, 12.464], [4.999, 9.436, 11.669], [6.714, 3.747, 9.045], [6.88, 1.986, 5.271], [7.811, 8.13, 5.506], [4.512, 8.522, 8.951], [0.859, 4.606, 8.423], [6.701, 2.695, 12.146], [0.184, 1.865, 12.585], [1.22, 8.806, 6.617], [-0.142, 4.445, 11.314], [5.224, 5.449, 10.506], [9.922, 4.499, 5.88], [8.8, 5.603, 5.485], [1.813, 5.718, 7.728], [5.887, 7.891, 8.433], [9.242, 8.552, 10.903], [8.807, 3.918, 11.166], [3.664, 10.236, 12.278], [4.932, 5.23, 7.884], [3.539, 5.602, 5.662], [0.087, 7.646, 10.506], [0.654, 3.06, 11.636], [0.9, 5.006, 5.364], [4.884, 9.668, 10.058], [0.76, 8.935, 9.738], [7.93, 8.037, 10.107], [3.922, 0.174, 15.647], [4.967, 3.49, 5.969], [1.839, 7.519, 5.874], [1.232, 0.593, 12.49], [8.409, 1.913, 5.846], [7.998, 6.759, 7.722], [3.024, 1.074, 8.208], [5.5, 5.484, 22.094], [6.612, 3.734, 21.804], [4.412, 0.408, 19.426], [9.333, 0.232, 21.606], [9.173, 4.694, 15.114], [6.942, 1.985, 23.618], [-0.268, 5.548, 19.884], [4.134, 1.982, 23.57], [9.332, 3.727, 21.602], [2.836, 0.231, 23.193], [6.799, 6.195, 16.336], [1.364, 0.231, 21.801], [6.613, 0.236, 21.804], [-0.203, 8.901, 16.024], [0.248, 1.981, 22.083], [7.621, 2.983, 16.581], [0.25, 8.981, 22.086], [1.692, 8.982, 23.616], [1.691, 1.984, 23.609], [8.088, 3.731, 23.191], [0.25, 5.48, 22.084], [9.441, 3.613, 19.507], [9.376, 6.596, 17.55], [3.484, 2.234, 13.648], [5.501, 8.986, 22.092], [5.169, 9.099, 19.99], [9.088, 7.32, 19.424], [-0.218, 8.893, 19.972], [4.084, 0.234, 21.61], [7.072, 8.087, 16.997], [2.245, 1.144, 14.713], [8.087, 0.234, 23.193], [6.944, 5.482, 23.62], [1.704, 1.731, 18.344], [9.386, 1.982, 23.562], [4.134, 5.483, 23.569], [1.362, 7.231, 21.802], [5.498, 1.985, 22.093], [3.389, 6.013, 18.597], [5.294, 4.505, 14.467], [2.836, 7.23, 23.194], [2.834, 3.731, 23.193], [9.44, 0.149, 19.268], [9.331, 7.23, 21.602], [4.134, 8.981, 23.566], [9.462, 10.618, 15.252], [1.691, 5.481, 23.615], [0.198, 1.911, 19.909], [5.586, 2.042, 19.967], [8.09, 7.232, 23.194], [6.944, 8.988, 23.62], [1.772, 2.061, 16.366], [3.806, 3.998, 19.451], [4.948, 7.931, 17.456], [4.083, 7.232, 21.609], [9.386, 5.48, 23.559], [4.083, 3.732, 21.611], [1.363, 3.733, 21.798], [9.386, 8.977, 23.562], [8.368, 8.181, 15.351], [6.328, 9.594, 15.814], [8.248, 1.775, 19.138], [4.91, 3.747, 17.809], [4.96, 7.171, 19.374], [8.615, 9.168, 18.011], [6.612, 7.235, 21.81], [8.283, 4.94, 16.816], [6.596, 2.684, 18.278], [7.079, 7.312, 19.003], [1.971, 3.777, 18.644], [5.345, 5.348, 20.064], [3.152, 1.961, 19.718], [1.968, 6.206, 13.866], [0.058, 0.571, 17.724], [9.762, 2.224, 15.974], [5.598, 0.881, 17.595], [-0.004, 5.497, 12.516], [8.942, 6.509, 13.813], [1.199, 5.65, 17.604], [7.76, 10.009, 13.926], [2.292, 5.11, 15.776], [9.092, 1.531, 12.306], [6.135, 1.438, 14.912], [1.304, 8.068, 17.248], [0.24, 7.446, 14.682], [2.994, 8.853, 16.499], [4.467, 5.591, 16.235], [1.558, 9.793, 15.306], [7.709, 4.35, 18.844], [2.915, 10.421, 18.204], [5.344, 2.824, 13.628], [3.453, 7.471, 15.194], [6.247, 10.098, 12.358]]}, "notes_on_the_results": {"known_limit": "Where our DFT code holds a lanthanide's 4f shell in the core, it uses pslibrary's PAW files with an added f projector. That projector was set by agreement with VASP, so a repeat in VASP isn't wholly independent. "}, "run_times": ["melt and quench of 2 cells with the learned potential PET-MAD, 64 runs (165 atoms): 2,221 to 6,675 s each on 4 vCPUs (AMD EPYC, Intel Xeon).", "r²SCAN relaxation in our DFT code, 128 runs (165 atoms): 161 to 1,222 s each on 16 vCPUs (AMD EPYC, Intel Xeon).", "HSE06 single point in our DFT code, 4 runs (165 atoms): 526 to 1,057 s each on 16 vCPUs (AMD EPYC, Intel Xeon)."]}